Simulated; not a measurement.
{"formula": "V3Fe", "space_group": "Pm-3n", "property": "surface energy and work function", "of": {"face": "(1 1 0)", "terminations": ["V, with Fe at 0.82 Å beneath it as cut", "V, with V at 0.82 Å and Fe at 1.64 Å beneath it as cut"]}, "method": {"name": "r²SCAN on a slab", "program": "dft", "known_error": "In our r²SCAN tests on four faces of Fe and Ni, work functions were 0.25 to 1.0 eV too low, and Fe's mean surface energy matched measurement; other magnets' are untested."}, "notes": ["Those differ slightly, which adds to the error of any difference between the runs, and can by itself fail a check.", "The slab was started in the crystal's magnetic order, and no other was tried at the face.", "The surface stress is rough: in our test on one face of a metal, it went from 0.8 to 1.9 N/m with the mesh and the thickness.", "The moments are sizes, for each element's outermost atoms, however deep those lie. Each is within a sphere whose radius is about 0.4 of its atom's shortest bond, so a change in that bond at the face changes the value by that alone.", "The cut breaks 46.0 V–V (2.32 to 2.84 Å) and 26.3 V–Fe (2.59 Å) bonds per nm², for the two new faces together.", "The slab's two sides differ, so its energy and stress are their means, and any pair of numbers is in the order of the terminations.", "The slab is bare and stoichiometric. A learned potential (PET-OMat) chose its cut and starting positions, from which r²SCAN relaxed it, with its middle held. A reconstruction may have been missed, and no other thickness was tried.", "The remaining notes are on the crystal's structure and ground state.", "A real form can lie above another if it is made at high pressure or temperature. DFT can also misrank two forms, as r²SCAN puts rutile above anatase, and hcp Co above bcc.", "r²SCAN puts the magnetic metals Cr, Fe and Co too low in energy beside many of their compounds, so one that has been made can seem unstable, most of all where that element is among its competing phases.", "r²SCAN can give a metal moments that are too large, or that the real one lacks, and can choose the wrong order."], "structure": {"cell": {"a": 4.64}, "sites": [["V", "6c", 0.25, 0, 0.5], ["Fe", "2a", 0, 0, 0]], "relaxed_in": "r²SCAN", "starting_structure": "a calculated one from the Materials Project", "slab": {"atoms": 64, "thickness_A": 13.1, "surface_cell": {"a": 6.56, "b": 9.28, "gamma": 90.0}}}, "values": {"mean_surface_energy_J_per_m2": 3.11, "work_function_eV": [3.92, 4.21], "mean_tensile_surface_stress_averaged_over_directions_N_per_m": 0.8, "outer_atoms_move_out_from_slab_middle_A": [{"V": -0.04}, {"V": -0.18}], "moment_within_spheres_of_topmost_atoms_μB": [{"Fe": 2.46}, {"Fe": 1.82}], "their_moment_within_spheres_in_the_crystal_μB": [{"Fe": 1.62}, {"Fe": 1.62}]}, "ground_state": {"method": "r²SCAN", "program": "dft", "energy_above_hull_meV_per_atom": 13, "magnetic_order": "antiferromagnetic"}, "notes_on_the_results": {"notes": ["Another cut of this face gives 3.01 J/m².", "The remaining notes are on the crystal's structure and ground state.", "The crystal lies 13 meV per atom above another structure of this formula, one built by analogy with a form of Mn₃Fe, in space group P4/mmm."]}, "run_times": {"this_property": ["The learned potential PET-OMat, first guess at the structure, which DFT may not use (16 atoms): 13 s on 4 vCPUs (AMD EPYC).", "The learned potential PET-OMat, screening and relaxations of candidate slabs, 4 runs (at most 96 atoms): from 30 s (1 face) to 79 s (5 faces) on 16 vCPUs (Intel Xeon), summing to 3.4 min.", "r²SCAN relaxation in a fixed cell, 3 runs (spin-polarised, cell with vacuum): from 6.5 min (48 atoms, 36 k-points, 8 steps) to 32 min (64 atoms, 24 k-points, 17 steps) on 16 vCPUs (AMD EPYC), summing to 64 min.", "r²SCAN single point, 7 runs (spin-polarised): from 2.1 min (32 atoms, 81 k-points, cell with vacuum) to 8.2 min (64 atoms, 54 k-points, cell with vacuum) on 16 vCPUs (AMD EPYC), summing to 33 min.", "r²SCAN relaxation in a fixed cell, unfinished (96 atoms, 18 k-points, spin-polarised, cell with vacuum): 5.5 h on 16 vCPUs (AMD EPYC).", "r²SCAN relaxation in a fixed cell, with its SCF unconverged, 3 runs (spin-polarised, cell with vacuum): from 8.0 min (32 atoms, 36 k-points) to 4.4 h (64 atoms, 24 k-points) on 16 vCPUs (AMD EPYC), summing to 7.1 h.", "r²SCAN relaxation in a fixed cell (32 atoms, 36 k-points, spin-polarised, cell with vacuum, 5 steps): 28 min on 32 vCPUs (AMD EPYC).", "r²SCAN relaxation in a fixed cell, out of memory (64 atoms, 24 k-points, spin-polarised, cell with vacuum): 6 s on 32 vCPUs (AMD EPYC).", "Together these used 242 vCPU-hours.", "These runs were for 6 cuts of its faces together."]}}